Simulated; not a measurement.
{"formula": "CeCrTiO6", "space_group": "P4_2nm", "property": "refractive index and optical absorption", "method": {"name": "r²SCAN+U by independent particles, moved to HSE06's gap, without excitons, local fields, phonons or spin–orbit coupling", "program": "dft", "known_error": "We have no test on magnets, and in our tests on 54 other crystals with direct gaps over 1.2 eV, it missed the refractive index measured below the gap by 3% on average."}, "notes": ["HSE06 can hold up moments and open a false gap in a compound that is really a metal, as many with one d electron or a mixed valence are.", "The onsets share the error of HSE06's gap. In our tests on 44 magnetic insulators of 3d metals, HSE06 missed the measured gap, mostly an edge of absorption, by 0.7 eV on average, and was usually too wide.", "The remaining notes are on the crystal's structure and ground state.", "r²SCAN+U can choose the wrong magnetic order, or give one to a crystal that really has none."], "caution": "Some of these results are doubtful; see the notes after them.", "values": {"refractive_index_at_long_wavelengths": 2.61, "electronic_permittivity": 6.84, "refractive_index_at_589_nm": 3.09, "refractive_index_at_589_nm_by_polarisation": {"across c": 3.33, "along c": 2.56}, "birefringence_at_long_wavelengths": 0.196, "birefringence_at_589_nm": 0.772, "abbe_number": null, "onset_of_direct_absorption_at_1_per_μm_eV": 1.8, "onset_above_band_gap_eV": 0.1, "onset_of_direct_absorption_at_10_per_μm_eV": 1.96, "direct_absorption_at_589_nm_per_μm": 18, "efficiency_of_an_ideal_solar_cell_0.5_μm_thick_by_direct_absorption_percent": 25.8}, "structure": {"cell": {"a": 4.7, "c": 9.52}, "sites": [["Ce", "2a", 0, 0, 0], ["Cr", "2a", 0, 0, 0.3284], ["Ti", "2a", 0, 0, 0.6618], ["O", "4c", 0.1748, 0.1748, 0.494], ["O", "4c", 0.2094, 0.2094, 0.1848], ["O", "4c", 0.2161, 0.2161, 0.8111]], "relaxed_in": "r²SCAN+U (U = 1 eV on Ce, 1 eV on Cr and 1.4 eV on Ti)", "starting_structure": "a calculated one from the Alexandria database"}, "ground_state": {"method": "r²SCAN+U", "program": "dft", "energy_above_hull_meV_per_atom": 182, "magnetic_order": "ferromagnetic"}, "notes_on_the_results": {"notes": ["Every transition is moved up by 1.16 eV, which makes the least direct gap 1.70 eV, as in HSE06. That is also its band gap.", "The transition across r²SCAN+U's least direct gap, at Γ, is forbidden or nearly so: its Kane energy 2|p|²/m is under 0.01 eV. The first transition at that point whose mean Kane energy is 1 eV or more lies 2.96 eV higher.", "Some polarisation reaches 1 per μm at 1.79 eV, and at 1.87 eV all of them do, a spread of 0.08 eV. By axis, it is first reached at 1.79 eV across c and 1.87 eV along c.", "Up to 9 eV, the mean ε₂, smoothed by 0.1 eV, has peaks of 4.6 at 2.2 eV, 7.1 at 5.7 eV and 5.2 at 8.5 eV.", "Light of 589 nm lies above the direct gap, so the index there is the real part of a complex one, which we haven't tested and which can change fast with the wavelength. The mean index doesn't rise from 656 nm to 486, where it is 3.31 and 2.41, so it has no Abbe number.", "Sunlight (AM1.5G) offers 22.6 mA/cm² above the band gap of 1.70 eV, of which a film 500 nm thick on a mirror, with no reflection at its front, absorbs 20.1. With only the radiative loss of a perfect absorber with that gap, a film's efficiency would be 25.8%. That is as uncertain as the absorption near the edge.", "The shift exceeds the gap that it corrects, so the strength of the absorption near the edge is uncertain. Where that absorption is strong, the index is uncertain too, even at long wavelengths. In a magnet one shift for all transitions is crude, and those within an ion's own shell, which colour many such crystals, are missing. r²SCAN+U misplaces the f levels of Ce, so the transitions from or to them are unreliable.", "The remaining notes are on the crystal's structure and ground state.", "In our tests on oxides of tetravalent or pentavalent Cr, so narrow a gap in r²SCAN with a U was typically a quarter of HSE06's. So it may be several times too narrow, though the only one that we could set against measurement was too wide."]}, "run_times": {"this_property": ["HSE06 single point with band energies (18 atoms, 75 k-points, bands at 6 k-points, spin-polarised): 5.7 min on 16 vCPUs (Intel Xeon).", "r²SCAN+U single point with independent-particle optics (18 atoms, 196 k-points, 93 empty bands, k·p interpolation between the k-points, spin-polarised): 21 min on 4 vCPUs (Intel Xeon).", "r²SCAN+U single point with independent-particle optics (18 atoms, 196 k-points, 1 k-point for the optics, 67 empty bands, spin-polarised): 22 s on 16 vCPUs (AMD EPYC).", "Together these used 3.0 vCPU-hours."]}}